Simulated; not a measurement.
{"formula": "K2LiHoCl6", "space_group": "P2_1/c", "property": "relaxed structure and formation energy", "method": {"name": "r²SCAN+rVV10", "program": "our DFT code"}, "notes": ["A learned potential took the relaxation's first steps, and DFT finished it. No distortion of lower symmetry was looked for, except any that an order of spins or orbitals brings, so the crystal may be unstable against one.", "The hull is built from a list of measured and predicted phases of these elements, in the same method. Most of those were relaxed by a learned potential and then loosely by DFT, which in a few left the potential's cell as it was.", "A label such as Cl1 counts that element's sites, in the structure's order.", "The formation energy is relative to bcc K, bcc Li, hcp Ho (taken without spin, though weak 5d moments would lower that metal by about 20 meV per atom in r²SCAN with 4f frozen) and Cl₂ molecules.", "Ho is calculated as trivalent, with its 4f electrons held in the core, so their moment and levels are left out. Its PAW file is pslibrary's, regenerated with an added f projector that was set by agreement with VASP.", "Holding 4f in the core leaves false steps in formation energy from one lanthanide to the next. The energy above the hull mostly cancels these steps. A frozen 4f shell overstates the lanthanides' contraction. In our r²SCAN tests against measured cells, insulators' volumes were typically 2% too large with Pr or Nd and 1 to 2% too small with Dy to Tm, against 0.5% too large with Y, La or Lu.", "The gap in r²SCAN+rVV10 is usually too narrow, but the 4f levels that are left out, above all Pr's and Tb's, can really lie inside a wide gap, and make the real one narrower still."], "values": {"formation_energy_eV_per_atom": -2.468, "energy_above_hull_meV_per_atom": 15, "band_gap_eV": 5.96, "gap_is_direct": true, "least_direct_gap_eV": 5.96, "density_g_per_cm3": 3.01, "volume_Å3_per_atom": 25.52, "magnetic_order_without_4f_moments": "none", "dimensions_of_bonding": 3, "is_polar": false, "nearest_neighbours_Å": {"Li–Cl": 2.54, "Ho–Cl": 2.6, "K–Cl": 3.12}, "neighbours": {"K": "8 Cl at 3.12 to 3.46 Å [1 more Cl at 3.98 Å]", "Li": "6 Cl (2 at 2.54, 2 at 2.58 and 2 at 2.59 Å) [LiCl₆ octahedron]", "Ho": "6 Cl (2 at 2.60 and 4 at 2.61 Å) [HoCl₆ octahedron]", "Cl1": "1 Li at 2.59 Å, 1 Ho at 2.61 Å and 3 K (1 at 3.12, 1 at 3.34 and 1 at 3.43 Å)", "Cl2": "1 Li at 2.58 Å, 1 Ho at 2.61 Å and 3 K (1 at 3.13, 1 at 3.35 and 1 at 3.46 Å)", "Cl3": "1 Li at 2.54 Å, 1 Ho at 2.60 Å and 2 K at 3.12 and 3.15 Å"}, "lowest_mixture_of_other_formulas": [{"formula": "K2HoCl5", "space_group": "Pnma", "share_of_atoms": 0.8, "formation_energy_eV_per_atom": -2.573, "structure_is_from": "the Materials Project"}, {"formula": "LiCl", "space_group": "Fm-3m", "share_of_atoms": 0.2, "formation_energy_eV_per_atom": -2.126, "structure_is_from": "the Materials Project"}], "energy_above_that_mixture_meV_per_atom": 15}, "structure": {"cell": {"a": 7.011, "b": 7.257, "c": 12.199, "beta": 124.69}, "sites": [["K", "4e", 0.2308, 0.0626, 0.7488], ["Li", "2a", 0, 0, 0], ["Ho", "2d", 0.5, 0, 0.5], ["Cl", "4e", 0.1576, 0.2039, 0.4587], ["Cl", "4e", 0.2589, 0.7022, 0.4603], ["Cl", "4e", 0.3259, 0.0137, 0.2462]], "relaxed_in": "r²SCAN+rVV10", "before_relaxation": {"source": "a calculated one from the Alexandria database", "space_group": "P2_1/c", "cell": {"a": 7.21, "b": 7.401, "c": 12.481, "beta": 125.07}, "sites": [["K", "4e", 0.2346, 0.0544, 0.7489], ["Li", "2a", 0, 0, 0], ["Ho", "2d", 0.5, 0, 0.5], ["Cl", "4e", 0.169, 0.2074, 0.4607], ["Cl", "4e", 0.2557, 0.7105, 0.4615], ["Cl", "4e", 0.3234, 0.0156, 0.2479]]}}, "notes_on_the_results": {"notes": ["Through its 6 Cl, Li shares corners with 6 Ho. Through its 6 Cl, Ho shares corners with 6 Li. That count leaves out K.", "Another structure of this formula, one built by analogy with a form of K₂LiLuCl₆, in space group Fm-3m, lies 26 meV per atom above the crystal.", "No moments survive from a start with parallel spins.", "The band gap is direct, at Γ. The valence bands are as high at the zone-boundary point k = (0.5, 0.5, −0.5), to within 0.01 eV. Here k is in the reciprocal axes of the conventional cell."], "on_the_method": {"known_error": "On compounds with a large volume per atom in our tests, it missed measured formation enthalpies by 0.06 eV per atom and volumes by 1.7% on average. Its competing phases and elements may have used any of our builds. Put on one zero, their energies agreed within 0.13 meV per atom in nine of ten, but about one magnetic run in fifty ended in another state."}}, "run_times": {"relaxation_and_ground_state": ["The learned potential PET-OMat, first guess at the structure, which DFT may not use (20 atoms): 11 s on 4 vCPUs (AMD EPYC).", "Our DFT code, r²SCAN+rVV10 single point, 2 runs (20 atoms): 9 s (24 k-points, spin-polarised) and 11 s (72 k-points) on 16 vCPUs (Intel Xeon).", "Our DFT code, r²SCAN+rVV10 relaxation (20 atoms, 24 k-points, 5 steps): 15 s on 16 vCPUs (Intel Xeon).", "Our DFT code, r²SCAN+rVV10 single point with band energies, 2 runs (20 atoms, 24 k-points): 11 s (bands at 25 k-points) and 27 s (bands at 54 k-points) on 16 vCPUs (Intel Xeon).", "Together these used 20 vCPU-minutes."]}}